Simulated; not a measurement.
{"formula": "AgAuCl4", "space_group": "C2/c", "property": "point defect", "of": {"defect": "interstitial Li"}, "method": {"name": "HSE06 supercell at one k-point, with the atoms held where r²SCAN+rVV10 left them after a search in PBEsol, and corrected for its size", "program": "VASP 6.6.1, with our DFT code for the band gap and the permittivities, and pydefect 0.10.1 for the correction"}, "notes": ["Charges from +1 to −1 were calculated, in a supercell of 60 atoms whose images lie 11.8 Å apart. There, at one mean-value k-point, away from Γ, VASP relaxed seven defect structures with PBEsol, and then, with r²SCAN+rVV10, the best at each charge that the defect held. A relaxation stops, often at its first step in the second functional, once it is predicted to gain under 4 meV more in the first or 8 meV in the second, and that gain is counted. One that runs out of steps may have up to 50 meV left. The size correction (after Kumagai and Oba) uses a static permittivity of 5.8 to 8.4 by axis.", "Only its likeliest places were calculated, so a lower one may have been missed.", "The remaining notes are on the crystal's structure and ground state.", "r²SCAN+rVV10 puts Cu's and Ag's filled d levels too high, so such a compound's gap is typically 1 to 2 eV too narrow, and can close."], "caution": "Some of these results are doubtful; see the notes after them.", "values": {"stable_charges": null, "transition_levels": null}, "structure": {"cell": {"a": 12.405, "b": 4.024, "c": 13.041, "beta": 117.84}, "sites": [["Ag", "4e", 0, 0.4836, 0.25], ["Au", "4a", 0, 0, 0], ["Cl", "8f", 0.1206, 0.016, 0.4087], ["Cl", "8f", 0.1404, 0.3197, 0.6502]], "relaxed_in": "r²SCAN+rVV10", "starting_structure": "a measured one from the Crystallography Open Database"}, "ground_state": {"method": "r²SCAN+rVV10", "program": "our DFT code", "energy_above_hull_meV_per_atom": 0, "magnetic_order": "none"}, "notes_on_the_results": {"notes": ["VASP then ran HSE06 on four of the defect's structures and on the perfect cell, with the atoms held. Those are the states that were stable in r²SCAN or might become so, and the hybrid hasn't tested any other charge. The valence-band top is the perfect cell's highest level, moved by r²SCAN's step from its k-point to the true top, and the gap of 1.8 eV is HSE06's by our DFT code. These values leave out spin–orbit coupling, which widens the ground state's gap by 0.03 eV.", "Its levels in HSE06 aren't settled, since not every run finished soundly.", "Counting from the valence-band top, the study from r²SCAN+rVV10's energies, in the same gap, has (+1/0) at 1.05 eV. That study's energy at a charge of 0 isn't plain r²SCAN's, whose self-interaction tends to spread a carrier. The trapped electron's energy is taken from its orbital, as calculated in the same structure without that carrier. Not all of that study's levels are settled.", "These further numbers aren't settled. By HSE06's own states, at +1 and 0, (+1/0) lies 0.38 eV below the conduction-band bottom."], "on_the_method": {"known_error": "This sort of defect wasn't checked systematically, but donors' levels deeper than 0.1 eV were 0.3 eV from measured ones on average, and anion vacancies' 0.5 eV."}}, "run_times": {"this_property": ["Our DFT code, r²SCAN single point, 2 runs (12 atoms): 18 s (36 k-points) and 40 s (162 k-points) on 4 vCPUs (AMD EPYC).", "Our DFT code, r²SCAN single point with band energies (12 atoms, 108 k-points, bands at 146 k-points): 13 s on 16 vCPUs (AMD EPYC).", "Our DFT code, r²SCAN single point with band energies (12 atoms, 108 k-points, bands at 5 k-points): 27 s on 4 vCPUs (AMD EPYC).", "Our DFT code, HSE06 single point with band energies (12 atoms, 64 k-points, bands at 1 k-point): 3.6 min on 16 vCPUs (Intel Xeon).", "Our DFT code, r²SCAN single point with band energies (12 atoms, 100 k-points, bands at 4 k-points): 12 s on 4 vCPUs (Intel Xeon).", "Our DFT code, r²SCAN DFPT Γ-point phonons, permittivity and Born charges with their ground state (12 atoms, 162 k-points, further k-points of its own for the field's response): 90 s on 16 vCPUs (Intel Xeon).", "pydefect, finite-size charge corrections, 13 runs: 1 to 3 s each on 4 vCPUs, summing to 32 s.", "Its runs, timed or not, include those on the perfect crystal, and the semilocal search for the defect's structures."]}}